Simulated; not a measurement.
{"formula": "AgZnGaTe3", "space_group": "Cm", "property": "relaxed structure and formation energy", "method": {"name": "r²SCAN+rVV10", "program": "dft", "known_error": "On compounds with a large volume per atom in our tests, it missed measured formation enthalpies by 0.06 eV per atom and volumes by 1.7% on average. Its competing phases and elements may have used any of our builds. Put on one zero, their energies agreed within 0.13 meV per atom in nine of ten, but about one magnetic run in fifty ended in another state."}, "notes": ["A learned potential took the relaxation's first steps, and DFT finished it. No distortion of lower symmetry was looked for, except any that an order of spins or orbitals brings, so the crystal may be unstable against one.", "The values with spin–orbit coupling rest on a further run, with no atom moved. All the others leave it out.", "The hull is built from a list of measured and predicted phases of these elements, in the same method. Most of those were relaxed by a learned potential and then loosely by DFT, which in a few left the potential's cell as it was.", "In our tests the cohesive energies of 22 transition metals missed by 0.4 eV per atom on average, and a compound carries its elements' errors in proportion.", "A label such as Te1 counts that element's sites, in the structure's order.", "The formation energy is relative to fcc Ag, hcp Zn, α-Ga and trigonal Te.", "Our list of phases has no other structure of this formula, so none was compared.", "r²SCAN+rVV10 puts Cu's and Ag's filled d levels too high, so such a compound's gap is typically 0.6 to 1.1 eV too narrow, and can close.", "With spin–orbit coupling a gap in r²SCAN+rVV10 is usually too narrow, so it needn't be nearer the real one than the gap without."], "caution": "Some of these results are doubtful; see the notes after them.", "structure": {"cell": {"a": 14.475, "b": 4.325, "c": 6.264, "beta": 115.54}, "sites": [["Ag", "2a", 0, 0, 0], ["Zn", "2a", 0.3327, 0, 0.3272], ["Ga", "2a", 0.6645, 0, 0.6748], ["Te", "2a", 0.1719, 0, 0.4286], ["Te", "2a", 0.4971, 0, 0.7254], ["Te", "2a", 0.8269, 0, 0.0819]], "relaxed_in": "r²SCAN+rVV10", "before_relaxation": {"source": "a calculated one, made by putting other elements into a structure from the Materials Project or the Crystallography Open Database and relaxing it with the learned potential PET-OMat", "space_group": "Cm", "cell": {"a": 14.732, "b": 4.439, "c": 6.316, "beta": 115.38}, "sites": [["Ag", "2a", 0, 0, 0], ["Zn", "2a", 0.3331, 0, 0.3332], ["Ga", "2a", 0.6654, 0, 0.6799], ["Te", "2a", 0.1717, 0, 0.4326], ["Te", "2a", 0.4981, 0, 0.7329], ["Te", "2a", 0.8282, 0, 0.0887]]}}, "values": {"formation_energy_eV_per_atom": -0.362, "energy_above_hull_meV_per_atom": 17, "cohesive_energy_eV_per_atom": 2.93, "band_gap_eV": 0.51, "gap_is_direct": true, "least_direct_gap_eV": 0.51, "density_g_per_cm3": 5.87, "volume_Å3_per_atom": 29.49, "magnetic_order": "none", "formation_energy_with_spin_orbit_eV_per_atom": -0.354, "band_gap_with_spin_orbit_eV": 0.4, "least_direct_gap_with_spin_orbit_eV": 0.4, "dimensions_of_bonding": 3, "is_polar": true, "nearest_neighbours_Å": {"Ga–Te": 2.58, "Zn–Te": 2.6, "Ag–Te": 2.75}, "neighbours": {"Ag": "4 Te (2 at 2.75, 1 at 2.76 and 1 at 2.77 Å) [AgTe₄ tetrahedron, angles 104 to 112°]", "Zn": "4 Te (1 at 2.60, 2 at 2.63 and 1 at 2.66 Å) [ZnTe₄ tetrahedron]", "Ga": "4 Te (1 at 2.58, 1 at 2.62 and 2 at 2.69 Å) [GaTe₄ tetrahedron]", "Te1": "1 Zn at 2.66 Å, 2 Ga at 2.69 Å and 1 Ag at 2.76 Å", "Te2": "1 Ga at 2.58 Å, 1 Zn at 2.60 Å and 2 Ag at 2.75 Å", "Te3": "1 Ga at 2.62 Å, 2 Zn at 2.63 Å and 1 Ag at 2.77 Å"}, "lowest_mixture_of_other_formulas": [{"formula": "AgGaTe2", "space_group": "I-42d", "share_of_atoms": 0.667, "formation_energy_eV_per_atom": -0.301, "structure_is_from": "the Materials Project"}, {"formula": "ZnTe", "space_group": "F-43m", "share_of_atoms": 0.333, "formation_energy_eV_per_atom": -0.534, "structure_is_from": "the Materials Project"}], "energy_above_that_mixture_meV_per_atom": 17}, "notes_on_the_results": {"notes": ["With a gap as narrow as this crystal's, r²SCAN+rVV10 can put the wrong valley lowest, as it does in Ge.", "Through its 4 Te, Ag shares corners with 2 Ag (Ag–Te–Ag 104°), 5 Zn and 5 Ga. Through its 4 Te, Zn shares corners with 5 Ag, 2 Zn (Zn–Te–Zn 110°) and 5 Ga. Through its 4 Te, Ga shares corners with 5 Ag, 5 Zn and 2 Ga (Ga–Te–Ga 107°).", "No moments survive from a start with parallel spins.", "The band gap is direct, at Γ. The valence bands are as high at the zone-boundary point k = (1, 0, 0), to within 0.01 eV. Here k is in the reciprocal axes of the conventional cell."]}, "run_times": {"relaxation_and_ground_state": ["The learned potential PET-MAD, first guess at the structure, which DFT may not use (6 atoms): 10 s on 4 vCPUs (AMD EPYC).", "r²SCAN+rVV10 single point, 3 runs (6 atoms): from 10 s (64 k-points) to 28 s (48 k-points, spin-polarised) on 4 vCPUs, summing to 50 s.", "r²SCAN+rVV10 relaxation (6 atoms, 120 k-points, 6 steps): 29 s on 4 vCPUs (Intel Xeon 6975P-C).", "r²SCAN+rVV10 single point with band energies, 2 runs (6 atoms, 135 k-points): 19 s (bands at 21 k-points) and 25 s (bands at 204 k-points) on 4 vCPUs.", "r²SCAN+rVV10+SOC single point with band energies, 2 runs (6 atoms, 64 k-points): 22 s (with a search for the band edges over many further k-points) and 33 s (bands at 12 k-points) on 4 vCPUs.", "Together these used 13 vCPU-minutes."]}}